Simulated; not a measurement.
{"formula": "CrV(PO4)2F2", "space_group": "P-1", "property": "effective masses", "method": {"name": "r²SCAN+U without spin–orbit coupling or phonons, as the bare bands' conductivity masses, averaged over each edge's carriers at 300 K", "program": "The DFT code and BoltzTraP2 26.3.1"}, "notes": ["A carrier's mass is the harmonic mean over directions.", "The distance to the next band is the least at one k-point, among the states within 0.1 eV of the edge.", "A density-of-states mass is that of one band with both spins which would hold as many carriers.", "The moments are held in their order, which a real crystal may have lost at 300 K. Another order, even of nearly the same energy, can halve or double a heavy mass.", "These masses can depend strongly on the U, and with the same U two codes differed by a quarter in one of our tests. Real carriers in such a crystal may hop as small polarons, which are left out.", "Coordinates of k are in the reciprocal axes of the conventional cell.", "The remaining notes are on the crystal's structure and ground state.", "In our tests on oxides, the gap in r²SCAN with a U missed measured ones by 0.5 eV on average, and was about as often too wide as too narrow.", "r²SCAN+U can choose the wrong magnetic order, or give one to a crystal that really has none."], "caution": "Some of these results are doubtful; see the notes after them.", "values": {"electron_mass_mₑ": 5.4, "electron_masses_by_direction_mₑ": {"at 6° from a": 3.3, "at 25° from the normal to the ac plane": 6.4, "at 10° from [01−1]": 11}, "electron_density_of_states_mass_mₑ": 3.1, "effective_density_of_conduction_states_at_300_K_per_cm3": 1.4e+20, "conduction_bottom_at": "zone-boundary point k = (0, 0, 0.5)", "distance_to_the_next_conduction_band_of_its_spin_eV": 0.02, "distance_to_the_conduction_bottom_of_the_other_spin_eV": 0.15, "hole_mass_mₑ": 2.0, "hole_masses_by_direction_mₑ": {"at 6° from [1−1−1]": 1.1, "at 11° from b": 1.9, "at 27° from the normal to the bc plane": 34}, "hole_density_of_states_mass_mₑ": 2.1, "effective_density_of_valence_states_at_300_K_per_cm3": 7.9e+19, "valence_top_at": "zone-boundary point k = (0, 0.5, 0)", "distance_to_the_next_valence_band_of_its_spin_eV": 0.29, "distance_to_the_valence_top_of_the_other_spin_eV": 1.03}, "structure": {"cell": {"a": 5.024, "b": 5.155, "c": 7.194, "alpha": 110.24, "beta": 107.73, "gamma": 93.76}, "sites": [["Cr", "1a", 0, 0, 0], ["V", "1h", 0.5, 0.5, 0.5], ["P", "2i", 0.0838, 0.3736, 0.7486], ["O", "2i", 0.1484, 0.1385, 0.8236], ["O", "2i", 0.1646, 0.6648, 0.9207], ["O", "2i", 0.2471, 0.3665, 0.5943], ["O", "2i", 0.2399, 0.6855, 0.3858], ["F", "2i", 0.3539, 0.1865, 0.2428]], "relaxed_in": "r²SCAN+U (U = 1 eV on Cr and 1 eV on V)", "starting_structure": "a calculated one from the Materials Project"}, "ground_state": {"method": "r²SCAN+U", "program": "dft", "energy_above_hull_meV_per_atom": 49, "magnetic_order": "ferromagnetic", "kind_of_order_is_decided_in_this_method": false}, "notes_on_the_results": {"notes": ["The gap of these bands, 0.59 eV, is well under HSE06's, 1.67, but HSE06 can overstate the gaps of such compounds, so either may be the nearer.", "The real crystal may be a metal, without these band edges.", "The remaining notes are on the crystal's structure and ground state.", "The magnetic order is undecided, since the lowest states are too close to rank with confidence.", "The gap depends on the order: in r²SCAN+U and on the same k-points, another state, with opposed spins and no net moment, has a gap that is 0.09 eV wider."], "on_the_method": {"known_error": "We have no test on magnets or on bands as narrow as its electrons', whose masses depend strongly on the functional and the U, and whose real carriers often hop as small polarons."}}, "run_times": {"this_property": ["r²SCAN+U single point with band energies, 5 runs (14 atoms, 300 k-points, spin-polarised): from 27 s (bands at 170 k-points) to 39 s (bands at 320 k-points) on 16 vCPUs (AMD EPYC), summing to 2.8 min.", "BoltzTraP2, band interpolation and Boltzmann transport (14 atoms, 8 bands, 701 irreducible k-points): 23 s on 4 vCPUs (AMD EPYC).", "Together these used 46 vCPU-minutes."]}}